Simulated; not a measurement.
{"formula": "YF3", "space_group": "P6_3/m", "property": "electronic permittivity and Born charges", "method": {"name": "HSE06 perturbation theory, with the ions held, on the structure from r²SCAN", "program": "dft", "known_error": "In our tests of HSE06 on 19 crystals without moments, the electronic permittivity was typically 2% from the measured one, and at worst 35% too low."}, "notes": ["The indices and the reflectance, at normal incidence, hold well below the gap and above the vibrations, and the polarisability is by Clausius and Mossotti's relation. A single permittivity is a mean over directions, and the single index and the reflectance follow from the mean electronic permittivity. The principal indices are listed lowest first, and the birefringence is their spread.", "Tensors have x along a and y in the plane of a and b, and a Born tensor is that of the atom at its site's listed position, with a row for each direction of the field.", "The structure's stability wasn't tested in HSE06.", "The remaining notes are on the crystal's structure and ground state.", "The gap of a halide in r²SCAN is typically 25 to 35% too narrow, by our tests."], "structure": {"cell": {"a": 5.872, "c": 3.576}, "sites": [["Y", "2c", "1/3", "2/3", 0.25], ["F", "6h", 0.4053, 0.0855, 0.25]], "relaxed_in": "r²SCAN", "starting_structure": "a calculated one from the Open Quantum Materials Database"}, "values": {"electronic_permittivity": 2.29, "refractive_index": 1.51, "principal_refractive_indices": [1.498, 1.498, 1.546], "birefringence": 0.048, "reflectance_below_the_gap": 0.042, "electronic_polarisability_Å3_per_formula_unit": 3.84, "electronic_permittivity_tensor": [[2.24, 0, 0], [0, 2.24, 0], [0, 0, 2.39]], "born_charges_e": [{"site": "Y", "mean": 3.61, "tensor": [[3.44, -0.01, 0], [0.01, 3.44, 0], [0, 0, 3.94]]}, {"site": "F", "mean": -1.2, "tensor": [[-0.73, 0.03, 0], [0.03, -1.57, 0], [0, 0, -1.31]]}]}, "measured": ["Measured on YF3 (Pnma): electronic permittivity 2.397 (along b, 295 K, polarized infrared reflectance).", "Measured on YF3 (Pnma): electronic permittivity 2.453 (along c, 295 K, polarized infrared reflectance).", "Measured on YF3 (Pnma): refractive index 1.46 (at 2500 nm)."], "ground_state": {"method": "r²SCAN", "program": "dft", "energy_above_hull_meV_per_atom": 18, "magnetic_order": "none"}, "notes_on_the_results": {"notes": ["The remaining notes are on the crystal's structure and ground state.", "The crystal lies 18 meV per atom above another structure of this formula, a measured one (COD 4124705) in space group Pnma."]}, "run_times": {"this_property": ["HSE06 single point (8 atoms, 36 k-points): 7 s on 16 vCPUs (AMD EPYC).", "HSE06 DFPT permittivity and Born charges with their ground state (8 atoms, 36 k-points, further k-points of its own for the field's response): 15 s on 16 vCPUs (AMD EPYC).", "Together these used 5.9 vCPU-minutes."]}}